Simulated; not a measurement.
{"formula": "Sr2Ge2Se5", "space_group": "P2_1/c", "property": "point defect", "of": {"defect": "I on Se's site", "site": ["Se", "4e", 0.3224, 0.5079, 0.286]}, "method": {"name": "HSE06 supercell at one k-point, with the atoms held where r²SCAN+rVV10 left them after a search in PBEsol, and corrected for its size", "program": "VASP 6.6.1, with our DFT code for the band gap and the permittivities, and pydefect 0.10.1 for the correction"}, "notes": ["Charges from +1 to −1 were calculated, in a supercell of 72 atoms whose images lie 12.1 Å apart. There, at one mean-value k-point, away from Γ, VASP relaxed twelve defect structures with PBEsol, and then, with r²SCAN+rVV10, the best at each charge that the defect held. A relaxation stops, often at its first step in the second functional, once it is predicted to gain under 4 meV more in the first or 8 meV in the second, and that gain is counted. One that runs out of steps may have up to 50 meV left. The size correction (after Kumagai and Oba) uses a static permittivity of 11.5 to 15.6 by axis. Of three sites it is on the one that is lowest at a charge of +1, by 0.40 and 0.51 eV in PBEsol. Its other charges were started only there, and on another site its levels may differ. Of the five sites that Se has, only three were calculated.", "Only the nearest neighbours are listed, so longer bonds may be left out.", "The remaining notes are on the crystal's structure and ground state.", "The gap in r²SCAN+rVV10 is typically 20 to 30% too narrow, by our tests."], "caution": "Some of these results are doubtful; see the notes after them.", "values": {"host_band_gap_eV": 2.15, "stable_charges": null, "transition_levels": [{"charges": "+1/-1", "above_valence_band_eV": null, "below_conduction_band_eV": null}]}, "structure": {"cell": {"a": 8.451, "b": 12.29, "c": 12.094, "beta": 130.58}, "sites": [["Sr", "4e", 0.0142, 0.1625, 0.4685], ["Sr", "4e", 0.4597, 0.6971, 0.5211], ["Ge", "4e", 0.1589, 0.0507, 0.1638], ["Ge", "4e", 0.4861, 0.0195, 0.6879], ["Se", "4e", 0.0656, 0.2056, 0.2214], ["Se", "4e", 0.0996, 0.0887, 0.9406], ["Se", "4e", 0.253, 0.5575, 0.9575], ["Se", "4e", 0.3224, 0.5079, 0.286], ["Se", "4e", 0.4776, 0.7125, 0.7928]], "relaxed_in": "r²SCAN+rVV10", "starting_structure": "a calculated one from the Materials Project"}, "ground_state": {"method": "r²SCAN+rVV10", "program": "our DFT code", "energy_above_hull_meV_per_atom": 0, "magnetic_order": "none"}, "notes_on_the_results": {"notes": ["VASP then ran HSE06 on two of the defect's structures and on the perfect cell, with the atoms held. Those are the states that were stable in r²SCAN or might become so, and the hybrid hasn't tested any other charge. The valence-band top is the perfect cell's highest level, moved by r²SCAN's step from its k-point to the true top, and the gap of 2.1 eV is HSE06's by our DFT code.", "As the Fermi level rises through the gap, the defect's charge seems to go from +1 to −1. (+1/−1) isn't settled: at a charge of 0, the search for a trapped electron found only one that has at most a quarter of its orbital on any one atom, and whose depth this method can't give. Whatever that state's energy, the charges +1 and −1 cross 2.08 eV above the valence-band top and 0.07 eV below the conduction-band bottom, so the donor level is at least that deep. The charge of −1 may not be stable at all, since the state at a charge of 0 may lie lower.", "Counting from the valence-band top, the study from r²SCAN+rVV10's energies, in the same gap, has (+1/−1) unsettled at 1.98 eV.", "At a charge of +1, it has 4 Sr at 3.22 to 3.71 Å, 1 Ge at 3.37 Å and 6 Se at 3.59 to 3.80 Å, where Se had 1 Ge at 2.36 Å, 4 Sr at 3.10 to 3.59 Å and 6 Se at 3.61 to 3.84 Å, and one Ge atom has moved 1.0 Å away from the defect's site. At a charge of −1, it has 1 Ge at 2.93 Å, 3 Sr at 3.23 to 3.33 Å and 2 Se at 3.39 to 3.51 Å, where Se had 1 Ge at 2.36 Å and 3 Sr at 3.10 to 3.25 Å, and lies 0.6 Å off the site."], "on_the_method": {"known_error": "Twenty donors' levels were 0.13 eV from measured ones on average, but the eight deeper than 0.1 eV were 0.3 off and the worst 1.2."}}, "run_times": {"this_property": ["Our DFT code, r²SCAN single point (36 atoms, 12 k-points): 48 s on 4 vCPUs (AMD EPYC).", "Our DFT code, r²SCAN single point (36 atoms, 54 k-points): 38 s on 16 vCPUs (AMD EPYC).", "Our DFT code, r²SCAN single point with band energies, 3 runs (36 atoms, 12 k-points): from 33 s (bands at 29 k-points) to 57 s (bands at 54 k-points) on 16 vCPUs (AMD EPYC), summing to 2.0 min.", "Our DFT code, HSE06 single point with band energies (36 atoms, 8 k-points, bands at 2 k-points): 6.0 min on 32 vCPUs (AMD EPYC).", "Our DFT code, r²SCAN single point with band energies (36 atoms, 24 k-points, bands at 4 k-points): 19 s on 16 vCPUs (AMD EPYC).", "Our DFT code, r²SCAN DFPT Γ-point phonons, permittivity and Born charges with their ground state (36 atoms, 24 k-points, further k-points of its own for the field's response): 7.3 min on 16 vCPUs (AMD EPYC).", "pydefect, finite-size charge corrections, 30 runs: 2 to 5 s each on 4 vCPUs (AMD EPYC), summing to 92 s.", "Its runs, timed or not, include those on the perfect crystal, and the semilocal search for the defect's structures."]}}